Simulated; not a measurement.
{"series": "Responses to fields and strains: ZrO2 with 1 Be on cation sites and 1 anion vacancy, in a cell of 32 formula units, as a (111) film", "what_changes": "the strain", "about": "These values are gathered from the members' own records, and the series may have further members that aren't given here. A pair of members is compared in the methods that have both. The methods disagree on it if two put it in opposite orders, each by more than any stated margin, and it's otherwise too close to tell if one is within that margin. Signs are counted likewise. A percentage is null where the mean size is within the margin. Agreement between methods doesn't show that they're right.", "quantities": [{"quantity": "the polar phase's static permittivity normal to the film", "methods_and_checks": ["DFT, for one domain at 0 K, from structures that the learned potential PET-MAD proposed. Each functional has its own relaxations. Against measurements, the static permittivity of stress-free cells in r²SCAN+rVV10 had errors of −31 to +145% (8 values) in HfO2 and its alloys and −11 to +27% (6 values) in ZrO2 and its alloys."], "members": [{"member": "-2%", "r²SCAN+rVV10": 25.4, "r²SCAN": 26.4, "PBEsol": 26.9, "LDA": 25.1}, {"member": "0%", "r²SCAN+rVV10": 27.2, "r²SCAN": 29.5, "PBEsol": 33.8, "LDA": 34.4}, {"member": "2%", "note": "In r²SCAN the polar cell lies 25% of the way from the pure phase to the tetragonal phase, so its piezoelectric constants can be far from an undistorted one's.", "r²SCAN+rVV10": 30.0, "r²SCAN": 31.6, "PBEsol": 31.7, "LDA": 30.5}], "agreement": {"margin": 0.3, "all methods": {"on_each_member's_sign": {"agree": 3, "disagree": 0}, "on_each_pair's_order": {"agree": 2, "disagree": 1}}, "r²SCAN against r²SCAN+rVV10": {"on_each_member's_sign": {"agree": 3, "disagree": 0}, "on_each_pair's_order": {"agree": 3, "disagree": 0}, "mean_difference": 1.63, "mean_absolute_difference_as_percent_of_the_mean_size": 5.9, "mean_absolute_difference_in_changes_between_members_as_percent_of_their_mean_size": 28.3}, "PBEsol against r²SCAN+rVV10": {"on_each_member's_sign": {"agree": 3, "disagree": 0}, "on_each_pair's_order": {"agree": 2, "disagree": 1}, "mean_difference": 3.27, "mean_absolute_difference_as_percent_of_the_mean_size": 11.9, "mean_absolute_difference_in_changes_between_members_as_percent_of_their_mean_size": 110.9}, "LDA against r²SCAN+rVV10": {"on_each_member's_sign": {"agree": 3, "disagree": 0}, "on_each_pair's_order": {"agree": 2, "disagree": 1}, "mean_difference": 2.47, "mean_absolute_difference_as_percent_of_the_mean_size": 9.7, "mean_absolute_difference_in_changes_between_members_as_percent_of_their_mean_size": 163.0}}}, {"quantity": "the polar phase's e33, in C/m²", "methods_and_checks": ["DFT, for one domain at 0 K, from structures that the learned potential PET-MAD proposed. Each functional has its own relaxations. Signs are for an axis along the polarisation, as counted from the fluorite structure. This quantity wasn't checked against measurements in HfO2 or ZrO2."], "members": [{"member": "-2%", "r²SCAN": -2.18, "PBEsol": -2.33, "LDA": -2.66}, {"member": "0%", "r²SCAN": -2.21, "PBEsol": -2.92, "LDA": -3.58}, {"member": "2%", "note": "In r²SCAN the polar cell lies 25% of the way from the pure phase to the tetragonal phase, so its piezoelectric constants can be far from an undistorted one's.", "r²SCAN": -1.89, "PBEsol": -1.93, "LDA": -2.16}]}, {"quantity": "the polar phase's d33 with its plane clamped, in pm/V", "methods_and_checks": ["DFT, for one domain at 0 K, from structures that the learned potential PET-MAD proposed. Each functional has its own relaxations. Signs are for an axis along the polarisation, as counted from the fluorite structure. This quantity wasn't checked against measurements in HfO2 or ZrO2."], "members": [{"member": "-2%", "r²SCAN": -3.71, "PBEsol": -3.45, "LDA": -3.21}, {"member": "0%", "r²SCAN": -1.73, "PBEsol": -0.65, "LDA": 0.18}, {"member": "2%", "note": "In r²SCAN the polar cell lies 25% of the way from the pure phase to the tetragonal phase, so its piezoelectric constants can be far from an undistorted one's.", "r²SCAN+rVV10": 1.17, "r²SCAN": 1.8, "PBEsol": 1.7, "LDA": 2.1}]}, {"quantity": "the tetragonal phase's static permittivity normal to the film, with its fourfold axis at about 55° to the film's normal", "methods_and_checks": ["DFT, for one domain at 0 K, from structures that the learned potential PET-MAD proposed. Each functional has its own relaxations. Against measurements, the static permittivity of stress-free cells in r²SCAN+rVV10 had errors of −31 to +145% (8 values) in HfO2 and its alloys and −11 to +27% (6 values) in ZrO2 and its alloys."], "members": [{"member": "-2%", "note": "In r²SCAN the tetragonal cell has distorted with the cell's own period, and only 70% of the Hf and Zr that could have eight bonds keep them. That can halve its permittivity. The other methods are in a less distorted form. The tetragonal phase's ions don't respond linearly to fields of ±1 MV/cm in r²SCAN+rVV10, so its linear values may hold only for much smaller ones.", "r²SCAN+rVV10": 50.4, "r²SCAN": 55.6, "PBEsol": 52.2, "LDA": 41.0}, {"member": "0%", "r²SCAN+rVV10": 37.1, "r²SCAN": 41.3, "PBEsol": 39.3, "LDA": 33.1}, {"member": "2%", "note": "In every method the tetragonal cell has distorted with the cell's own period, and only 33 to 44% of the Hf and Zr that could have eight bonds keep them. That can halve its permittivity.", "r²SCAN+rVV10": 25.8, "r²SCAN": 26.3, "PBEsol": 26.9, "LDA": 25.3}], "agreement": {"margin": 0.4, "all methods": {"on_each_member's_sign": {"agree": 3, "disagree": 0}, "on_each_pair's_order": {"agree": 3, "disagree": 0}}, "r²SCAN against r²SCAN+rVV10": {"on_each_member's_sign": {"agree": 3, "disagree": 0}, "on_each_pair's_order": {"agree": 3, "disagree": 0}, "mean_difference": 3.3, "mean_absolute_difference_as_percent_of_the_mean_size": 8.7, "mean_absolute_difference_in_changes_between_members_as_percent_of_their_mean_size": 19.1}, "PBEsol against r²SCAN+rVV10": {"on_each_member's_sign": {"agree": 3, "disagree": 0}, "on_each_pair's_order": {"agree": 3, "disagree": 0}, "mean_difference": 1.7, "mean_absolute_difference_as_percent_of_the_mean_size": 4.5, "mean_absolute_difference_in_changes_between_members_as_percent_of_their_mean_size": 4.5}, "LDA against r²SCAN+rVV10": {"on_each_member's_sign": {"agree": 3, "disagree": 0}, "on_each_pair's_order": {"agree": 3, "disagree": 0}, "mean_difference": -4.63, "mean_absolute_difference_as_percent_of_the_mean_size": 12.3, "mean_absolute_difference_in_changes_between_members_as_percent_of_their_mean_size": 36.2}}}]}